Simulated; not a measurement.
{"material": "C49-TiSi₂ on diamond(111)", "family": "contacts to diamond", "design": {"semiconductor": "diamond", "face": "(111)", "contact": "C49-TiSi2", "termination": null}, "name": "C49-TiSi₂ on diamond(111)", "semiconductor": "diamond", "semiconductor_face": "(111)", "contact": "C49-TiSi2", "contact_structure": "C49", "contact_space_group": "Cmcm", "spin": "none, so any magnetic order is left out", "terminating_element": null, "segregated_element": null, "method": "Periodic cells of alternating semiconductor and contact, each with two interfaces and its own orientation of the contact, which takes the strain. The learned potential PET-MAD chose each cell's endings and arrangement. Our DFT code then relaxed all but the semiconductor's middle in r²SCAN (PAW, 480 eV). A barrier joins r²SCAN's Fermi level to the bulk's HSE06 band edges through the electrostatic potential in that middle, with spin–orbit coupling in the valence edge. It and the interface energy are means of the cell's two interfaces. The interface energy is against the bulk semiconductor and the strained contact, whose strain energy is the learned potential's, at the chemical potentials given, which are in the middle of any range that is left free, and against the pure element for any added atoms. That with no reservoir has each cell at the potentials that favour it least, of those that the two crystals allow. A relaxation has settled once its forces are under 0.12 eV/Å and the next step promises under 0.03 eV, or once they are under 0.35 eV/Å and two steps have gained under 0.03 eV.", "check_against_measurements": {"summary": "This method failed its comparison with measurements on such contacts. Against published hole barriers of 38 contacts on bare or terminated diamond, it was 0.62 eV off (root mean square), and 0.31 eV too high on average. The difference between two contacts or terminations was 0.66 eV off, which ties with the 0.67 eV of predicting none. Compounds and interface energies are unchecked. That comparison came before terminated faces were made to keep their order, and a rerun of most of those cases was no better. The calculated gap is 5.30 eV, against a measured 5.47 (as quoted by Baumann and Nemanich, Journal of Applied Physics 83, 2072, 1998). So these values are this method's, and aren't known to be a real contact's.", "properties": {}}, "notes": ["every interface is clean and at 0 K; the search lets the outer 3 to 4 Å of each crystal mix, which for a reactive metal can take up most or all of the contact, as that may be only 11 Å thick", "the search is short and can miss the lowest arrangement, and the barriers have no image lowering or band bending", "the k-mesh is shifted to leave out the zone's centre, so states at a band's very edge aren't sampled; a negative barrier means that the Fermi level lies in the band, and its size is rough", "VASP supplied the band edges' small steps from the k-mesh to the true extrema, and the spin–orbit shift"], "electron_barrier_eV": 3.9, "hole_barrier_eV": 1.39, "hse06_band_gap_eV": 5.3, "interface_energy_J_per_m2": 2.97, "interface_energy_with_no_reservoir_J_per_m2": 3.75, "values_are": "means over the cells", "cells_without_a_result": 0, "barrier_standard_error_eV": 0.08, "barrier_standard_error_is": "from the 0.14 eV by which such a contact's cells usually scatter", "chemical_potentials_against_the_elements_eV": {"C": 0.0, "Ti": -0.83, "Si": -0.41}, "cells": [{"contact_face": "(021)", "contact_strains_percent": [-2.2, -6.3], "area_angstrom2": 49.4, "formula": "C162Si31Ti22", "electron_barrier_eV": 3.91, "hole_barrier_eV": 1.39, "interface_energy_J_per_m2": 2.9, "rough_electron_barriers_at_the_semiconductors_upper_and_lower_faces_from_the_field_in_its_middle_eV": [4.05, 3.77], "k_mesh": [4, 4, 1], "largest_force_eV_per_angstrom": 0.207, "relaxation_settled": true, "thickest_mixed_layer_angstrom": 0.0, "contact_atoms": 53, "contact_atoms_over_3.6_angstrom_from_the_semiconductors": 36, "structure_from_the_learned_potential": {"lattice_angstrom": [[-1.259, 6.541, 0.0], [-7.553, 0.0, 0.0], [-0.282, -1.801, 33.563]], "species": ["Ti", "Ti", "Si", "Si", "Si", "Si", "Si", "Si", "Si", "Ti", "Ti", "Ti", "Ti", "Ti", "C", "C", "C", "C", "C", "C", "C", "C", "C", "C", "C", "C", "C", "C", "C", "C", "C", "C", "C", "C", "C", "C", "C", "C", "C", "C", "C", "C", "C", "C", "C", "C", "C", "C", "C", "C", "C", "C", "C", "C", "C", "C", "C", "C", "C", "C", "C", "C", "C", "C", "C", "C", "C", "C", "C", "C", "C", "C", "C", "C", "C", "C", "C", "C", "C", "C", "C", "C", "C", "C", "C", "C", "C", "C", "C", "C", "C", "C", "C", "C", "C", "C", "C", "C", "C", "C", "C", "C", "C", "C", "C", "C", "C", "C", "C", "C", "C", "C", "C", "C", "C", "C", "C", "C", "C", "C", "C", "C", "C", "C", "C", "C", "C", "C", "C", "C", "C", "C", "C", "C", "C", "C", "C", "C", "C", "C", "C", "C", "C", "C", "C", "C", "C", "C", "C", "C", "C", "C", "C", "C", "C", "C", "C", "C", "C", "C", "C", "C", "C", "C", "C", "C", "C", "C", "C", "C", "C", "C", "C", "C", "C", "C", "Ti", "Ti", "Ti", "Ti", "Si", "Ti", "Si", "Si", "Si", "Si", "Si", "Si", "Si", "Ti", "Ti", "Ti", "Ti", "Si", "Si", "Si", "Si", "Si", "Si", "Si", "Si", "Ti", "Ti", "Ti", "Ti", "Si", "Si", "Si", "Si", "Si", "Si", "Si", "Si", "Ti", "Ti"], "cartesian_positions_angstrom": [[-1.939, 4.036, -13.362], [-1.312, 0.751, -13.32], [-6.38, 1.192, -12.536], [-6.968, 4.693, -12.47], [-4.106, 5.315, -12.23], [-3.783, 1.733, -11.971], [-1.828, 5.704, -11.471], [-1.61, 2.45, -11.474], [-5.81, 2.99, -11.022], [-5.128, 0.015, -10.369], [-2.484, 0.343, -10.236], [-3.532, 3.759, -10.266], [-7.503, 1.269, -10.183], [-7.975, 4.183, -10.096], [-3.796, 0.704, -8.511], [-6.339, 5.098, -8.508], [-3.776, 5.112, -8.501], [-6.277, 0.716, -8.465], [-1.248, 0.724, -8.456], [-5.008, 2.929, -8.48], [-2.525, 2.928, -8.463], [-7.546, 2.874, -8.45], [-1.253, 5.085, -8.399], [-2.525, 1.464, -8.021], [-6.285, 3.635, -8.023], [-5.022, 1.464, -8.024], [-5.054, 5.804, -8.016], [-2.51, 5.808, -7.982], [-3.778, 3.648, -7.987], [-7.547, 1.447, -7.964], [-1.264, 3.618, -7.961], [-7.561, 5.815, -7.945], [-2.523, 1.454, -6.427], [-5.022, 1.459, -6.431], [-6.292, 3.638, -6.428], [-7.545, 1.448, -6.407], [-5.038, 5.813, -6.432], [-2.523, 5.809, -6.409], [-3.781, 3.649, -6.406], [-1.249, 3.626, -6.398], [-7.553, 5.82, -6.392], [-6.281, 2.184, -5.921], [-3.78, 6.542, -5.92], [-1.257, 2.173, -5.909], [-3.774, 2.186, -5.914], [-6.288, 6.543, -5.913], [-7.546, 4.362, -5.905], [-8.818, 6.54, -5.895], [-5.042, 4.37, -5.912], [-2.514, 4.355, -5.909], [-6.291, 2.181, -4.368], [-5.03, 0.004, -4.365], [-2.52, 0.004, -4.37], [-1.255, 2.177, -4.365], [-1.259, 6.542, -4.358], [-3.773, 2.185, -4.365], [-7.552, 4.36, -4.361], [-5.04, 4.363, -4.364], [-2.52, 4.356, -4.365], [-5.033, 2.908, -3.853], [-6.294, 5.091, -3.849], [-6.293, 0.726, -3.85], [-2.513, 2.903, -3.85], [-3.778, 5.091, -3.856], [-3.774, 0.73, -3.852], [-7.551, 2.908, -3.852], [-1.261, 5.087, -3.852], [-1.26, 0.726, -3.852], [-5.036, 2.907, -2.313], [-6.294, 5.088, -2.313], [-6.294, 0.727, -2.313], [-2.518, 2.907, -2.313], [-3.777, 5.088, -2.313], [-3.777, 0.727, -2.313], [-7.553, 2.907, -2.313], [-1.259, 5.088, -2.313], [-1.259, 0.727, -2.313], [-3.777, 3.634, -1.799], [-5.036, 5.814, -1.799], [-5.036, 1.454, -1.799], [-1.259, 3.634, -1.799], [-2.518, 5.814, -1.799], [-2.518, 1.454, -1.799], [-6.294, 3.634, -1.799], [-7.553, 5.814, -1.799], [-7.553, 1.454, -1.799], [-3.777, 3.634, -0.257], [-5.036, 5.814, -0.257], [-5.036, 1.454, -0.257], [-1.259, 3.634, -0.257], [-2.518, 5.814, -0.257], [-2.518, 1.454, -0.257], [-6.294, 3.634, -0.257], [-7.553, 5.814, -0.257], [-7.553, 1.454, -0.257], [-2.518, 4.361, 0.257], [-3.777, 6.541, 0.257], [-3.777, 2.18, 0.257], [-7.553, 4.361, 0.257], [-1.259, 6.541, 0.257], [-1.259, 2.18, 0.257], [-5.036, 4.361, 0.257], [-6.294, 6.541, 0.257], [-6.294, 2.18, 0.257], [-2.518, 4.361, 1.799], [-3.777, 6.541, 1.799], [-3.777, 2.18, 1.799], [-7.553, 4.361, 1.799], [-1.259, 6.541, 1.799], [-1.259, 2.18, 1.799], [-5.036, 4.361, 1.799], [-6.294, 6.541, 1.799], [-6.294, 2.18, 1.799], [-1.259, 5.088, 2.313], [-1.259, 0.727, 2.313], [-2.518, 2.907, 2.313], [-6.294, 5.088, 2.313], [-6.294, 0.727, 2.313], [-7.553, 2.907, 2.313], [-3.777, 5.088, 2.313], [-3.777, 0.727, 2.313], [-5.036, 2.907, 2.313], [-1.261, 5.093, 3.851], [-1.259, 0.734, 3.851], [-2.516, 2.908, 3.854], [-6.29, 5.087, 3.852], [-6.296, 0.723, 3.852], [-7.555, 2.906, 3.852], [-3.778, 5.087, 3.85], [-3.778, 0.736, 3.849], [-5.036, 2.909, 3.852], [-1.256, 3.638, 4.364], [-2.522, 5.82, 4.36], [-3.778, 3.636, 4.361], [-5.031, 5.824, 4.356], [-7.551, 5.807, 4.367], [-5.04, 1.453, 4.361], [-6.296, 3.635, 4.363], [-2.518, 1.456, 4.367], [-7.551, 1.452, 4.369], [-5.041, 1.45, 5.901], [-1.259, 3.638, 5.912], [-2.512, 5.815, 5.904], [-5.025, 5.825, 5.903], [-2.518, 1.464, 5.909], [-3.782, 3.642, 5.904], [-7.554, 5.806, 5.917], [-6.294, 3.628, 5.909], [-7.559, 1.446, 5.913], [-6.299, 2.175, 6.405], [-3.76, 6.551, 6.411], [-3.787, 2.186, 6.398], [-2.522, 4.364, 6.404], [-6.292, 6.536, 6.406], [-1.256, 6.528, 6.426], [-1.254, 2.186, 6.416], [-7.548, 4.35, 6.417], [-5.043, 4.378, 6.414], [-6.294, 2.179, 7.948], [-3.779, 2.183, 7.944], [-6.3, 6.542, 7.971], [-2.513, 4.348, 7.969], [-2.503, 0.0, 7.98], [-1.262, 2.183, 7.99], [-1.25, 6.517, 8.014], [-5.046, 4.387, 7.989], [-7.565, 4.342, 8.008], [-2.535, 2.885, 8.432], [-5.034, 2.926, 8.445], [-6.284, 0.728, 8.451], [-3.769, 0.735, 8.456], [-3.768, 5.099, 8.477], [-1.232, 0.738, 8.483], [-6.324, 5.104, 8.498], [-7.547, 2.883, 8.493], [-1.267, 5.038, 8.5], [-2.887, 3.981, 10.2], [-5.002, 0.188, 10.196], [-2.458, 0.275, 10.253], [-7.363, 1.272, 10.325], [-5.23, 2.742, 10.332], [-7.546, 4.286, 10.376], [-5.097, 4.886, 11.343], [-2.061, 5.697, 11.63], [-1.68, 2.372, 11.65], [-7.54, 6.214, 12.365], [-7.028, 2.789, 12.459], [-3.42, 0.36, 12.714], [-3.956, 3.459, 12.84], [-1.532, 4.099, 13.524], [-0.929, 0.801, 13.52], [-5.344, 1.516, 13.853], [-5.99, 4.751, 13.826], [-2.916, 2.05, 14.507], [-3.575, 5.347, 14.44], [-7.485, 2.72, 14.84], [-8.089, 6.018, 14.803], [-5.385, 3.22, 15.725], [-6.004, 6.484, 15.707], [-2.408, 3.892, 16.066], [-1.777, 0.593, 16.07], [-7.533, 4.43, 16.749], [-6.907, 1.151, 16.74], [-3.772, 1.862, 17.028], [-4.402, 5.146, 17.023], [-1.343, 2.404, 17.723], [-1.971, 5.701, 17.737], [-5.945, 3.05, 18.06], [-6.556, 6.368, 18.043], [-3.854, 3.575, 18.939], [-3.256, 0.279, 19.032], [-0.828, 4.207, 19.292], [-0.183, 0.971, 19.347], [-5.983, 4.776, 19.875], [-5.312, 1.51, 19.98]]}, "structure_relaxed_in_r2scan": {"lattice_angstrom": [[-1.259, 6.541, 0.0], [-7.553, 0.0, 0.0], [-0.09, -1.769, 33.635]], "species": ["Ti", "Ti", "Si", "Si", "Si", "Si", "Si", "Si", "Si", "Ti", "Ti", "Ti", "Ti", "Ti", "C", "C", "C", "C", "C", "C", "C", "C", "C", "C", "C", "C", "C", "C", "C", "C", "C", "C", "C", "C", "C", "C", "C", "C", "C", "C", "C", "C", "C", "C", "C", "C", "C", "C", "C", "C", "C", "C", "C", "C", "C", "C", "C", "C", "C", "C", "C", "C", "C", "C", "C", "C", "C", "C", "C", "C", "C", "C", "C", "C", "C", "C", "C", "C", "C", "C", "C", "C", "C", "C", "C", "C", "C", "C", "C", "C", "C", "C", "C", "C", "C", "C", "C", "C", "C", "C", "C", "C", "C", "C", "C", "C", "C", "C", "C", "C", "C", "C", "C", "C", "C", "C", "C", "C", "C", "C", "C", "C", "C", "C", "C", "C", "C", "C", "C", "C", "C", "C", "C", "C", "C", "C", "C", "C", "C", "C", "C", "C", "C", "C", "C", "C", "C", "C", "C", "C", "C", "C", "C", "C", "C", "C", "C", "C", "C", "C", "C", "C", "C", "C", "C", "C", "C", "C", "C", "C", "C", "C", "C", "C", "C", "C", "Ti", "Ti", "Ti", "Ti", "Si", "Ti", "Si", "Si", "Si", "Si", "Si", "Si", "Si", "Ti", "Ti", "Ti", "Ti", "Si", "Si", "Si", "Si", "Si", "Si", "Si", "Si", "Ti", "Ti", "Ti", "Ti", "Si", "Si", "Si", "Si", "Si", "Si", "Si", "Si", "Ti", "Ti"], "cartesian_positions_angstrom": [[-2.06, 4.0, -13.369], [-1.417, 0.71, -13.368], [-6.454, 1.183, -12.561], [-7.085, 4.649, -12.526], [-4.176, 5.287, -12.24], [-3.757, 1.781, -12.105], [-1.879, 5.706, -11.504], [-1.583, 2.43, -11.547], [-5.902, 3.022, -11.064], [-5.125, -0.13, -10.431], [-2.525, 0.367, -10.322], [-3.636, 3.732, -10.272], [-7.509, 1.219, -10.212], [-8.079, 4.155, -10.127], [-3.803, 0.71, -8.516], [-6.341, 5.096, -8.499], [-3.782, 5.112, -8.489], [-6.277, 0.708, -8.48], [-1.268, 0.717, -8.476], [-5.027, 2.926, -8.471], [-2.522, 2.933, -8.457], [-7.554, 2.881, -8.454], [-1.261, 5.099, -8.399], [-2.531, 1.464, -8.033], [-6.296, 3.637, -8.032], [-5.037, 1.466, -8.037], [-5.056, 5.811, -8.01], [-2.523, 5.809, -7.989], [-3.784, 3.648, -8.003], [-7.559, 1.446, -7.984], [-1.275, 3.633, -7.965], [-7.563, 5.816, -7.941], [-2.519, 1.454, -6.433], [-5.03, 1.46, -6.436], [-6.291, 3.636, -6.429], [-7.548, 1.445, -6.416], [-5.044, 5.812, -6.43], [-2.52, 5.816, -6.416], [-3.775, 3.641, -6.408], [-1.254, 3.632, -6.401], [-7.55, 5.821, -6.398], [-6.29, 2.182, -5.926], [-3.782, 6.54, -5.924], [-1.256, 2.178, -5.92], [-3.775, 2.182, -5.928], [-6.293, 6.547, -5.913], [-7.549, 4.363, -5.91], [-8.813, 6.539, -5.904], [-5.037, 4.364, -5.922], [-2.518, 4.365, -5.915], [-6.291, 2.178, -4.371], [-5.03, 0.004, -4.367], [-2.518, -0.0, -4.371], [-1.256, 2.179, -4.368], [-1.262, 6.542, -4.362], [-3.777, 2.18, -4.369], [-7.55, 4.359, -4.365], [-5.038, 4.362, -4.367], [-2.518, 4.361, -4.367], [-5.035, 2.91, -3.859], [-6.294, 5.09, -3.854], [-6.293, 0.724, -3.857], [-2.517, 2.907, -3.859], [-3.778, 5.086, -3.858], [-3.774, 0.726, -3.855], [-7.549, 2.906, -3.857], [-1.259, 5.087, -3.855], [-1.261, 0.728, -3.855], [-5.036, 2.907, -2.313], [-6.294, 5.088, -2.313], [-6.294, 0.727, -2.313], [-2.518, 2.907, -2.313], [-3.777, 5.088, -2.313], [-3.777, 0.727, -2.313], [-7.553, 2.907, -2.313], [-1.259, 5.088, -2.313], [-1.259, 0.727, -2.313], [-3.777, 3.634, -1.799], [-5.036, 5.814, -1.799], [-5.036, 1.454, -1.799], [-1.259, 3.634, -1.799], [-2.518, 5.814, -1.799], [-2.518, 1.454, -1.799], [-6.294, 3.634, -1.799], [-7.553, 5.814, -1.799], [-7.553, 1.454, -1.799], [-3.777, 3.634, -0.257], [-5.036, 5.814, -0.257], [-5.036, 1.454, -0.257], [-1.259, 3.634, -0.257], [-2.518, 5.814, -0.257], [-2.518, 1.454, -0.257], [-6.294, 3.634, -0.257], [-7.553, 5.814, -0.257], [-7.553, 1.454, -0.257], [-2.518, 4.361, 0.257], [-3.777, 6.541, 0.257], [-3.777, 2.18, 0.257], [-7.553, 4.361, 0.257], [-1.259, 6.541, 0.257], [-1.259, 2.18, 0.257], [-5.036, 4.361, 0.257], [-6.294, 6.541, 0.257], [-6.294, 2.18, 0.257], [-2.518, 4.361, 1.799], [-3.777, 6.541, 1.799], [-3.777, 2.18, 1.799], [-7.553, 4.361, 1.799], [-1.259, 6.541, 1.799], [-1.259, 2.18, 1.799], [-5.036, 4.361, 1.799], [-6.294, 6.541, 1.799], [-6.294, 2.18, 1.799], [-1.259, 5.088, 2.313], [-1.259, 0.727, 2.313], [-2.518, 2.907, 2.313], [-6.294, 5.088, 2.313], [-6.294, 0.727, 2.313], [-7.553, 2.907, 2.313], [-3.777, 5.088, 2.313], [-3.777, 0.727, 2.313], [-5.036, 2.907, 2.313], [-1.258, 5.087, 3.856], [-1.262, 0.724, 3.854], [-2.521, 2.912, 3.857], [-6.297, 5.092, 3.857], [-6.297, 0.726, 3.855], [-7.552, 2.908, 3.856], [-3.777, 5.09, 3.857], [-3.775, 0.727, 3.855], [-5.035, 2.906, 3.854], [-1.258, 3.633, 4.367], [-2.516, 5.813, 4.368], [-3.782, 3.638, 4.372], [-5.035, 5.816, 4.37], [-7.555, 5.815, 4.37], [-5.036, 1.45, 4.366], [-6.292, 3.638, 4.365], [-2.516, 1.457, 4.368], [-7.558, 1.451, 4.364], [-5.038, 1.452, 5.908], [-1.257, 3.634, 5.914], [-2.518, 5.812, 5.918], [-5.033, 5.82, 5.922], [-2.519, 1.458, 5.915], [-3.783, 3.633, 5.918], [-7.554, 5.812, 5.923], [-6.296, 3.636, 5.911], [-7.553, 1.45, 5.909], [-6.297, 2.18, 6.409], [-3.77, 6.549, 6.425], [-3.783, 2.177, 6.42], [-2.522, 4.358, 6.412], [-6.294, 6.542, 6.419], [-1.26, 6.533, 6.429], [-1.255, 2.181, 6.416], [-7.551, 4.356, 6.425], [-5.041, 4.371, 6.431], [-6.3, 2.18, 7.95], [-3.777, 2.181, 7.971], [-6.298, 6.538, 7.99], [-2.51, 4.356, 7.972], [-2.504, -0.003, 7.998], [-1.256, 2.179, 7.989], [-1.251, 6.516, 8.015], [-5.048, 4.38, 8.016], [-7.555, 4.347, 8.006], [-2.52, 2.888, 8.433], [-5.045, 2.91, 8.445], [-6.296, 0.735, 8.461], [-3.773, 0.739, 8.477], [-3.772, 5.094, 8.48], [-1.228, 0.74, 8.496], [-6.32, 5.1, 8.507], [-7.547, 2.885, 8.496], [-1.255, 5.044, 8.505], [-2.854, 3.954, 10.204], [-5.012, 0.181, 10.247], [-2.463, 0.304, 10.261], [-7.399, 1.218, 10.368], [-5.268, 2.736, 10.342], [-7.544, 4.297, 10.442], [-5.063, 4.851, 11.339], [-2.175, 5.672, 11.755], [-1.691, 2.36, 11.695], [-7.617, 6.204, 12.425], [-7.039, 2.779, 12.494], [-3.402, 0.355, 12.755], [-3.928, 3.435, 12.866], [-1.508, 4.084, 13.586], [-0.905, 0.818, 13.605], [-5.361, 1.511, 13.894], [-5.985, 4.748, 13.81], [-2.918, 2.042, 14.556], [-3.569, 5.344, 14.48], [-7.463, 2.731, 14.896], [-8.056, 6.015, 14.845], [-5.338, 3.231, 15.744], [-5.96, 6.477, 15.738], [-2.365, 3.904, 16.116], [-1.731, 0.59, 16.127], [-7.475, 4.438, 16.777], [-6.844, 1.162, 16.778], [-3.73, 1.86, 17.077], [-4.363, 5.138, 17.074], [-1.29, 2.41, 17.776], [-1.92, 5.701, 17.783], [-5.867, 3.073, 18.088], [-6.491, 6.36, 18.084], [-3.77, 3.578, 18.983], [-3.165, 0.275, 19.055], [-0.724, 4.222, 19.342], [-0.089, 0.97, 19.395], [-5.875, 4.778, 19.937], [-5.22, 1.535, 20.003]]}}, {"contact_face": "(110)", "contact_strains_percent": [5.9, -6.3], "area_angstrom2": 49.4, "formula": "C162Si32Ti23", "electron_barrier_eV": 3.93, "hole_barrier_eV": 1.37, "interface_energy_J_per_m2": 2.89, "k_mesh": [4, 4, 1], "largest_force_eV_per_angstrom": 0.346, "relaxation_settled": true, "thickest_mixed_layer_angstrom": 0.0, "contact_atoms": 55, "contact_atoms_over_3.6_angstrom_from_the_semiconductors": 40, "structure_from_the_learned_potential": {"lattice_angstrom": [[7.553, 0.0, 0.0], [-3.777, 6.541, 0.0], [-0.332, 0.385, 34.379]], "species": ["Si", "Si", "Si", "Si", "Si", "Si", "Si", "Si", "Ti", "Ti", "Ti", "Ti", "Ti", "C", "C", "C", "C", "C", "C", "C", "C", "C", "C", "C", "C", "C", "C", "C", "C", "C", "C", "C", "C", "C", "C", "C", "C", "C", "C", "C", "C", "C", "C", "C", "C", "C", "C", "C", "C", "C", "C", "C", "C", "C", "C", "C", "C", "C", "C", "C", "C", "C", "C", "C", "C", "C", "C", "C", "C", "C", "C", "C", "C", "C", "C", "C", "C", "C", "C", "C", "C", "C", "C", "C", "C", "C", "C", "C", "C", "C", "C", "C", "C", "C", "C", "C", "C", "C", "C", "C", "C", "C", "C", "C", "C", "C", "C", "C", "C", "C", "C", "C", "C", "C", "C", "C", "C", "C", "C", "C", "C", "C", "C", "C", "C", "C", "C", "C", "C", "C", "C", "C", "C", "C", "C", "C", "C", "C", "C", "C", "C", "C", "C", "C", "C", "C", "C", "C", "C", "C", "C", "C", "C", "C", "C", "C", "C", "C", "C", "C", "C", "C", "C", "C", "C", "C", "C", "C", "C", "C", "C", "C", "C", "C", "C", "Ti", "Ti", "Ti", "Ti", "Ti", "Ti", "Si", "Si", "Si", "Si", "Si", "Si", "Si", "Si", "Ti", "Ti", "Ti", "Ti", "Si", "Si", "Si", "Si", "Si", "Si", "Si", "Si", "Ti", "Ti", "Ti", "Ti", "Si", "Si", "Si", "Si", "Si", "Si", "Si", "Si", "Ti", "Ti", "Ti", "Ti"], "cartesian_positions_angstrom": [[-1.685, 3.73, -12.85], [3.892, 0.468, -12.75], [2.839, 3.152, -12.263], [-2.629, 6.325, -12.025], [0.565, 2.351, -12.099], [2.726, 5.474, -11.757], [5.23, 2.027, -11.299], [-1.03, 5.077, -10.466], [2.655, 1.321, -10.408], [4.171, 3.984, -10.183], [1.26, 3.746, -10.211], [1.091, 6.406, -10.208], [-0.152, 1.044, -10.183], [-0.009, 2.892, -8.517], [2.535, 2.923, -8.514], [1.272, 0.737, -8.499], [-1.275, 5.085, -8.468], [3.768, 0.736, -8.479], [5.03, 2.932, -8.44], [6.249, 0.711, -8.449], [3.782, 5.116, -8.43], [1.261, 5.085, -8.447], [2.523, 1.463, -8.011], [-0.004, 1.458, -7.983], [5.017, 1.477, -7.987], [-1.262, 3.631, -7.993], [1.251, 3.629, -7.993], [-2.517, 5.829, -7.975], [-0.004, 5.817, -7.974], [3.784, 3.647, -7.961], [2.517, 5.812, -7.956], [-0.016, 1.456, -6.417], [-2.51, 5.824, -6.413], [2.511, 1.466, -6.42], [1.261, 3.629, -6.423], [-1.248, 3.642, -6.422], [5.021, 1.455, -6.409], [-0.003, 5.819, -6.414], [2.513, 5.816, -6.401], [3.774, 3.643, -6.399], [1.247, 2.181, -5.916], [3.77, 2.186, -5.907], [0.006, 4.365, -5.913], [-1.275, 2.191, -5.913], [5.041, 4.366, -5.912], [5.032, -0.001, -5.901], [2.521, 0.009, -5.908], [3.776, 6.544, -5.909], [2.514, 4.365, -5.903], [1.261, 2.182, -4.364], [-1.258, 2.178, -4.367], [0.004, 4.363, -4.367], [-2.513, 4.363, -4.367], [5.035, 0.005, -4.36], [3.779, 2.182, -4.362], [0.002, 0.005, -4.366], [2.518, 4.362, -4.36], [2.527, 0.007, -4.361], [5.041, 2.911, -3.854], [3.781, 5.091, -3.854], [6.297, 0.73, -3.85], [-0.001, 2.911, -3.855], [-1.256, 5.09, -3.854], [1.263, 0.728, -3.852], [2.521, 2.909, -3.85], [1.259, 5.091, -3.851], [3.781, 0.732, -3.846], [5.036, 2.907, -2.313], [3.777, 5.088, -2.313], [6.294, 0.727, -2.313], [0.0, 2.907, -2.313], [-1.259, 5.088, -2.313], [1.259, 0.727, -2.313], [2.518, 2.907, -2.313], [1.259, 5.088, -2.313], [3.777, 0.727, -2.313], [-1.259, 3.634, -1.799], [-2.518, 5.814, -1.799], [0.0, 1.454, -1.799], [1.259, 3.634, -1.799], [0.0, 5.814, -1.799], [2.518, 1.454, -1.799], [3.777, 3.634, -1.799], [2.518, 5.814, -1.799], [5.036, 1.454, -1.799], [-1.259, 3.634, -0.257], [-2.518, 5.814, -0.257], [0.0, 1.454, -0.257], [1.259, 3.634, -0.257], [0.0, 5.814, -0.257], [2.518, 1.454, -0.257], [3.777, 3.634, -0.257], [2.518, 5.814, -0.257], [5.036, 1.454, -0.257], [0.0, 4.361, 0.257], [-1.259, 6.541, 0.257], [1.259, 2.18, 0.257], [2.518, 4.361, 0.257], [1.259, 6.541, 0.257], [3.777, 2.18, 0.257], [5.036, 4.361, 0.257], [0.0, 0.0, 0.257], [-1.259, 2.18, 0.257], [0.0, 4.361, 1.799], [-1.259, 6.541, 1.799], [1.259, 2.18, 1.799], [2.518, 4.361, 1.799], [1.259, 6.541, 1.799], [3.777, 2.18, 1.799], [5.036, 4.361, 1.799], [0.0, 0.0, 1.799], [-1.259, 2.18, 1.799], [1.259, 5.088, 2.313], [3.777, 0.727, 2.313], [2.518, 2.907, 2.313], [3.777, 5.088, 2.313], [6.294, 0.727, 2.313], [5.036, 2.907, 2.313], [-1.259, 5.088, 2.313], [1.259, 0.727, 2.313], [0.0, 2.907, 2.313], [1.259, 5.091, 3.851], [3.784, 0.731, 3.855], [2.52, 2.908, 3.855], [3.782, 5.091, 3.852], [6.291, 0.726, 3.852], [5.033, 2.912, 3.849], [-1.264, 5.086, 3.855], [1.254, 0.727, 3.854], [0.003, 2.912, 3.848], [-2.514, 5.819, 4.364], [3.776, 3.635, 4.362], [-1.257, 3.628, 4.361], [2.515, 5.816, 4.366], [1.259, 3.635, 4.36], [-0.005, 1.463, 4.364], [5.039, 1.463, 4.372], [2.516, 1.451, 4.368], [-0.002, 5.816, 4.37], [-2.52, 5.816, 5.906], [2.515, 5.818, 5.911], [-0.003, 1.462, 5.909], [-1.248, 3.634, 5.904], [3.775, 3.634, 5.906], [1.256, 3.632, 5.902], [2.516, 1.458, 5.919], [5.03, 1.457, 5.922], [-0.002, 5.82, 5.924], [3.777, 6.548, 6.404], [5.043, 4.359, 6.393], [2.512, 4.362, 6.402], [1.256, 6.546, 6.423], [-1.26, 2.183, 6.415], [3.771, 2.183, 6.425], [0.004, 4.363, 6.417], [2.512, 0.004, 6.418], [1.256, 2.183, 6.421], [5.037, 4.366, 7.937], [-3.772, 6.54, 7.946], [2.524, 4.367, 7.946], [1.269, 6.543, 7.996], [6.288, 2.168, 7.992], [0.01, 4.369, 7.992], [2.511, -0.006, 7.998], [3.778, 2.196, 8.002], [1.273, 2.176, 8.001], [3.786, 5.089, 8.411], [6.302, 0.717, 8.471], [-1.258, 5.087, 8.461], [1.27, 5.092, 8.468], [5.036, 2.914, 8.46], [1.255, 0.72, 8.472], [2.524, 2.922, 8.476], [0.014, 2.898, 8.516], [3.771, 0.734, 8.526], [-1.36, 3.688, 10.175], [1.36, 6.486, 10.237], [-0.027, 1.166, 10.292], [1.498, 3.808, 10.305], [-1.434, 6.412, 10.262], [3.8, 2.404, 10.269], [3.764, 5.095, 10.363], [1.785, 1.869, 11.745], [0.036, 4.983, 11.954], [5.778, 1.818, 11.957], [3.772, 0.723, 12.358], [-2.252, 4.189, 12.437], [0.739, 0.157, 13.032], [2.744, 3.625, 13.031], [2.054, 6.063, 13.517], [0.133, 2.823, 13.404], [4.648, 2.402, 14.292], [-1.029, 5.656, 14.292], [2.137, 1.663, 14.724], [4.027, 4.93, 14.833], [1.067, 4.451, 15.351], [6.734, 1.187, 15.352], [-1.134, 3.545, 15.765], [4.532, 0.275, 15.783], [-2.279, 6.402, 16.463], [3.374, 3.113, 16.462], [2.78, 5.643, 16.971], [0.898, 2.37, 16.949], [5.386, 1.978, 17.613], [-0.285, 5.221, 17.601], [2.89, 1.229, 18.135], [4.784, 4.498, 18.134], [1.751, 4.047, 18.801], [-0.134, 0.788, 18.796], [-0.447, 3.148, 19.234], [1.439, 6.414, 19.134], [-1.516, 5.97, 19.812], [4.125, 2.691, 19.852], [3.547, 5.22, 20.336], [1.617, 1.912, 20.309], [6.046, 1.401, 21.016], [0.508, 4.949, 21.012]]}, "structure_relaxed_in_r2scan": {"lattice_angstrom": [[7.553, 0.0, 0.0], [-3.777, 6.541, 0.0], [-0.422, 0.402, 34.436]], "species": ["Si", "Si", "Si", "Si", "Si", "Si", "Si", "Si", "Ti", "Ti", "Ti", "Ti", "Ti", "C", "C", "C", "C", "C", "C", "C", "C", "C", "C", "C", "C", "C", "C", "C", "C", "C", "C", "C", "C", "C", "C", "C", "C", "C", "C", "C", "C", "C", "C", "C", "C", "C", "C", "C", "C", "C", "C", "C", "C", "C", "C", "C", "C", "C", "C", "C", "C", "C", "C", "C", "C", "C", "C", "C", "C", "C", "C", "C", "C", "C", "C", "C", "C", "C", "C", "C", "C", "C", "C", "C", "C", "C", "C", "C", "C", "C", "C", "C", "C", "C", "C", "C", "C", "C", "C", "C", "C", "C", "C", "C", "C", "C", "C", "C", "C", "C", "C", "C", "C", "C", "C", "C", "C", "C", "C", "C", "C", "C", "C", "C", "C", "C", "C", "C", "C", "C", "C", "C", "C", "C", "C", "C", "C", "C", "C", "C", "C", "C", "C", "C", "C", "C", "C", "C", "C", "C", "C", "C", "C", "C", "C", "C", "C", "C", "C", "C", "C", "C", "C", "C", "C", "C", "C", "C", "C", "C", "C", "C", "C", "C", "C", "Ti", "Ti", "Ti", "Ti", "Ti", "Ti", "Si", "Si", "Si", "Si", "Si", "Si", "Si", "Si", "Ti", "Ti", "Ti", "Ti", "Si", "Si", "Si", "Si", "Si", "Si", "Si", "Si", "Ti", "Ti", "Ti", "Ti", "Si", "Si", "Si", "Si", "Si", "Si", "Si", "Si", "Ti", "Ti", "Ti", "Ti"], "cartesian_positions_angstrom": [[-1.637, 3.755, -12.825], [3.96, 0.475, -12.776], [2.922, 3.149, -12.264], [-2.597, 6.396, -12.027], [0.651, 2.346, -12.056], [2.764, 5.482, -11.803], [5.241, 2.07, -11.284], [-0.959, 5.092, -10.574], [2.701, 1.343, -10.411], [4.29, 4.103, -10.234], [1.316, 3.755, -10.211], [1.119, 6.409, -10.29], [-0.123, 1.065, -10.165], [-0.002, 2.893, -8.503], [2.54, 2.911, -8.506], [1.275, 0.725, -8.491], [-1.274, 5.075, -8.494], [3.774, 0.72, -8.486], [5.032, 2.921, -8.456], [6.252, 0.695, -8.458], [3.774, 5.113, -8.431], [1.256, 5.091, -8.45], [2.521, 1.454, -8.001], [-0.002, 1.453, -7.99], [5.022, 1.466, -8.006], [-1.26, 3.625, -8.014], [1.258, 3.623, -7.989], [-2.515, 5.822, -7.992], [-0.014, 5.807, -7.983], [3.781, 3.644, -7.974], [2.514, 5.8, -7.955], [-0.0, 1.448, -6.423], [-2.511, 5.823, -6.421], [2.521, 1.454, -6.424], [1.261, 3.63, -6.419], [-1.251, 3.629, -6.428], [5.024, 1.464, -6.427], [0.001, 5.817, -6.422], [2.517, 5.81, -6.405], [3.786, 3.637, -6.406], [1.262, 2.178, -5.922], [3.773, 2.184, -5.91], [-0.0, 4.363, -5.918], [-1.262, 2.177, -5.922], [5.046, 4.367, -5.917], [5.038, 0.008, -5.913], [2.521, -0.001, -5.914], [3.776, 6.54, -5.912], [2.523, 4.358, -5.914], [1.26, 2.181, -4.37], [-1.257, 2.179, -4.37], [0.004, 4.361, -4.368], [-2.517, 4.365, -4.369], [5.033, 0.002, -4.367], [3.776, 2.185, -4.362], [0.006, 0.001, -4.367], [2.518, 4.357, -4.37], [2.518, 0.003, -4.368], [5.038, 2.911, -3.857], [3.774, 5.089, -3.856], [6.297, 0.724, -3.858], [0.001, 2.907, -3.858], [-1.257, 5.089, -3.857], [1.261, 0.73, -3.854], [2.516, 2.909, -3.853], [1.264, 5.088, -3.855], [3.776, 0.73, -3.854], [5.036, 2.907, -2.313], [3.777, 5.088, -2.313], [6.294, 0.727, -2.313], [0.0, 2.907, -2.313], [-1.259, 5.088, -2.313], [1.259, 0.727, -2.313], [2.518, 2.907, -2.313], [1.259, 5.088, -2.313], [3.777, 0.727, -2.313], [-1.259, 3.634, -1.799], [-2.518, 5.814, -1.799], [0.0, 1.454, -1.799], [1.259, 3.634, -1.799], [0.0, 5.814, -1.799], [2.518, 1.454, -1.799], [3.777, 3.634, -1.799], [2.518, 5.814, -1.799], [5.036, 1.454, -1.799], [-1.259, 3.634, -0.257], [-2.518, 5.814, -0.257], [0.0, 1.454, -0.257], [1.259, 3.634, -0.257], [0.0, 5.814, -0.257], [2.518, 1.454, -0.257], [3.777, 3.634, -0.257], [2.518, 5.814, -0.257], [5.036, 1.454, -0.257], [0.0, 4.361, 0.257], [-1.259, 6.541, 0.257], [1.259, 2.18, 0.257], [2.518, 4.361, 0.257], [1.259, 6.541, 0.257], [3.777, 2.18, 0.257], [5.036, 4.361, 0.257], [0.0, 0.0, 0.257], [-1.259, 2.18, 0.257], [0.0, 4.361, 1.799], [-1.259, 6.541, 1.799], [1.259, 2.18, 1.799], [2.518, 4.361, 1.799], [1.259, 6.541, 1.799], [3.777, 2.18, 1.799], [5.036, 4.361, 1.799], [0.0, 0.0, 1.799], [-1.259, 2.18, 1.799], [1.259, 5.088, 2.313], [3.777, 0.727, 2.313], [2.518, 2.907, 2.313], [3.777, 5.088, 2.313], [6.294, 0.727, 2.313], [5.036, 2.907, 2.313], [-1.259, 5.088, 2.313], [1.259, 0.727, 2.313], [0.0, 2.907, 2.313], [1.258, 5.091, 3.856], [3.776, 0.727, 3.859], [2.519, 2.906, 3.856], [3.779, 5.088, 3.856], [6.29, 0.728, 3.856], [5.032, 2.906, 3.856], [-1.259, 5.091, 3.855], [1.26, 0.727, 3.856], [0.001, 2.907, 3.852], [-2.516, 5.817, 4.374], [3.776, 3.633, 4.372], [-1.258, 3.634, 4.363], [2.517, 5.816, 4.368], [1.259, 3.635, 4.367], [-0.001, 1.454, 4.369], [5.033, 1.454, 4.377], [2.518, 1.453, 4.376], [-0.0, 5.816, 4.375], [-2.514, 5.816, 5.916], [2.511, 5.817, 5.912], [-0.003, 1.454, 5.914], [-1.259, 3.633, 5.905], [3.775, 3.627, 5.914], [1.258, 3.636, 5.911], [2.51, 1.459, 5.93], [5.034, 1.457, 5.932], [-0.002, 5.812, 5.93], [3.775, 6.54, 6.407], [5.038, 4.357, 6.403], [2.518, 4.361, 6.407], [1.252, 6.545, 6.433], [-1.255, 2.187, 6.427], [3.772, 2.175, 6.435], [-0.003, 4.353, 6.426], [2.521, 0.006, 6.432], [1.248, 2.187, 6.431], [5.028, 4.364, 7.945], [-3.775, 6.532, 7.951], [2.524, 4.362, 7.95], [1.262, 6.539, 8.009], [6.289, 2.17, 7.999], [0.004, 4.371, 7.998], [2.511, -0.0, 8.01], [3.773, 2.186, 8.012], [1.266, 2.176, 8.002], [3.781, 5.084, 8.42], [6.311, 0.72, 8.478], [-1.27, 5.083, 8.469], [1.272, 5.075, 8.478], [5.034, 2.917, 8.469], [1.241, 0.723, 8.483], [2.511, 2.924, 8.484], [0.008, 2.902, 8.526], [3.77, 0.73, 8.549], [-1.364, 3.694, 10.198], [1.363, 6.479, 10.26], [-0.005, 1.164, 10.368], [1.509, 3.783, 10.374], [-1.472, 6.44, 10.326], [3.756, 2.415, 10.331], [3.745, 5.106, 10.368], [1.774, 1.882, 11.871], [0.031, 4.996, 11.996], [5.761, 1.829, 11.995], [3.735, 0.749, 12.427], [-2.252, 4.203, 12.445], [0.675, 0.098, 13.013], [2.768, 3.726, 13.017], [2.017, 6.101, 13.559], [0.086, 2.853, 13.457], [4.615, 2.446, 14.332], [-1.073, 5.677, 14.332], [2.089, 1.691, 14.714], [3.973, 4.969, 14.889], [1.041, 4.473, 15.389], [6.709, 1.21, 15.39], [-1.162, 3.571, 15.816], [4.493, 0.307, 15.82], [-2.305, 6.428, 16.49], [3.344, 3.135, 16.487], [2.739, 5.678, 17.023], [0.857, 2.398, 16.979], [5.336, 1.995, 17.665], [-0.324, 5.262, 17.666], [2.842, 1.258, 18.19], [4.724, 4.531, 18.205], [1.72, 4.079, 18.837], [-0.171, 0.81, 18.843], [-0.492, 3.173, 19.241], [1.401, 6.447, 19.23], [-1.554, 5.994, 19.896], [4.107, 2.714, 19.899], [3.503, 5.249, 20.388], [1.585, 1.947, 20.337], [6.042, 1.491, 21.076], [0.442, 4.917, 21.075]]}}, {"contact_face": "(021)", "contact_strains_percent": [-2.2, -6.3], "area_angstrom2": 49.4, "formula": "C164Si32Ti20", "electron_barrier_eV": 3.87, "hole_barrier_eV": 1.43, "interface_energy_J_per_m2": 3.12, "k_mesh": [4, 4, 1], "largest_force_eV_per_angstrom": 0.331, "relaxation_settled": true, "thickest_mixed_layer_angstrom": 0.0, "contact_atoms": 52, "contact_atoms_over_3.6_angstrom_from_the_semiconductors": 32, "structure_from_the_learned_potential": {"lattice_angstrom": [[-1.259, 6.541, 0.0], [-7.553, 0.0, 0.0], [-2.654, 1.504, 33.568]], "species": ["Ti", "Ti", "Si", "Si", "Si", "Si", "Si", "Si", "Si", "Si", "Ti", "Ti", "Ti", "Ti", "C", "C", "C", "C", "C", "C", "C", "C", "C", "C", "C", "C", "C", "C", "C", "C", "C", "C", "C", "C", "C", "C", "C", "C", "C", "C", "C", "C", "C", "C", "C", "C", "C", "C", "C", "C", "C", "C", "C", "C", "C", "C", "C", "C", "C", "C", "C", "C", "C", "C", "C", "C", "C", "C", "C", "C", "C", "C", "C", "C", "C", "C", "C", "C", "C", "C", "C", "C", "C", "C", "C", "C", "C", "C", "C", "C", "C", "C", "C", "C", "C", "C", "C", "C", "C", "C", "C", "C", "C", "C", "C", "C", "C", "C", "C", "C", "C", "C", "C", "C", "C", "C", "C", "C", "C", "C", "C", "C", "C", "C", "C", "C", "C", "C", "C", "C", "C", "C", "C", "C", "C", "C", "C", "C", "C", "C", "C", "C", "C", "C", "C", "C", "C", "C", "C", "C", "C", "C", "C", "C", "C", "C", "C", "C", "C", "C", "C", "C", "C", "C", "C", "C", "C", "C", "C", "C", "C", "C", "C", "C", "C", "C", "C", "C", "Ti", "Ti", "Ti", "Ti", "Si", "Si", "Si", "Si", "Si", "Si", "Si", "Si", "Ti", "Ti", "Ti", "Ti", "Si", "Si", "Si", "Si", "Si", "Si", "Si", "Si", "Ti", "Ti", "Ti", "Ti", "Si", "Si", "Si", "Si", "Si", "Si", "Si", "Si", "Ti", "Ti"], "cartesian_positions_angstrom": [[-0.856, 0.892, -13.44], [-1.509, 4.195, -13.424], [-3.929, 3.622, -12.749], [-3.274, 0.309, -12.747], [-7.017, 2.928, -12.415], [-7.312, 6.337, -12.101], [-1.587, 2.455, -11.537], [-1.889, 5.832, -11.426], [-4.506, 1.763, -11.167], [-5.206, 4.895, -11.069], [-7.175, 1.47, -10.25], [-7.515, 4.318, -10.246], [-3.025, 3.981, -10.214], [-2.515, 0.426, -10.199], [-5.238, 3.057, -10.033], [-5.066, 2.945, -8.516], [-1.262, 5.046, -8.488], [-3.772, 5.125, -8.48], [-1.215, 0.734, -8.484], [-6.291, 0.724, -8.468], [-3.784, 0.731, -8.475], [-6.316, 5.075, -8.465], [-7.56, 2.907, -8.462], [-2.528, 2.897, -8.44], [-5.034, 1.457, -8.022], [-5.054, 5.818, -8.029], [-7.559, 5.808, -8.023], [-2.498, 5.818, -8.013], [-2.517, 1.456, -8.003], [-3.783, 3.651, -7.99], [-7.544, 1.456, -7.98], [-1.268, 3.618, -7.974], [-6.316, 3.643, -7.953], [-5.035, 1.463, -6.436], [-2.509, 1.442, -6.417], [-7.562, 5.807, -6.421], [-2.505, 5.818, -6.427], [-5.044, 5.816, -6.428], [-3.782, 3.637, -6.417], [-7.556, 1.456, -6.408], [-1.261, 3.628, -6.404], [-6.292, 3.631, -6.406], [-5.044, 0.001, -5.928], [-3.772, 2.174, -5.922], [-2.517, -0.008, -5.923], [-2.521, 4.366, -5.914], [-7.547, 0.001, -5.908], [-1.261, 2.179, -5.901], [-5.036, 4.369, -5.911], [-6.298, 2.177, -5.91], [-7.551, 4.358, -5.903], [-3.771, 2.182, -4.37], [-5.039, 0.0, -4.374], [-3.779, 6.544, -4.372], [-2.522, 4.366, -4.367], [-1.266, 2.173, -4.36], [-6.29, 2.182, -4.366], [-5.035, 4.36, -4.367], [-7.549, -0.001, -4.362], [-7.552, 4.354, -4.365], [-5.031, 2.905, -3.854], [-6.295, 5.087, -3.856], [-6.292, 0.73, -3.853], [-2.519, 2.914, -3.854], [-3.778, 5.096, -3.854], [-3.781, 0.726, -3.86], [-7.557, 2.898, -3.853], [-1.258, 5.083, -3.851], [-1.256, 0.72, -3.851], [-5.036, 2.907, -2.313], [-6.294, 5.088, -2.313], [-6.294, 0.727, -2.313], [-2.518, 2.907, -2.313], [-3.777, 5.088, -2.313], [-3.777, 0.727, -2.313], [-7.553, 2.907, -2.313], [-1.259, 5.088, -2.313], [-1.259, 0.727, -2.313], [-3.777, 3.634, -1.799], [-5.036, 5.814, -1.799], [-5.036, 1.454, -1.799], [-1.259, 3.634, -1.799], [-2.518, 5.814, -1.799], [-2.518, 1.454, -1.799], [-6.294, 3.634, -1.799], [-7.553, 5.814, -1.799], [-7.553, 1.454, -1.799], [-3.777, 3.634, -0.257], [-5.036, 5.814, -0.257], [-5.036, 1.454, -0.257], [-1.259, 3.634, -0.257], [-2.518, 5.814, -0.257], [-2.518, 1.454, -0.257], [-6.294, 3.634, -0.257], [-7.553, 5.814, -0.257], [-7.553, 1.454, -0.257], [-2.518, 4.361, 0.257], [-3.777, 6.541, 0.257], [-3.777, 2.18, 0.257], [-7.553, 4.361, 0.257], [-1.259, 6.541, 0.257], [-1.259, 2.18, 0.257], [-5.036, 4.361, 0.257], [-6.294, 6.541, 0.257], [-6.294, 2.18, 0.257], [-2.518, 4.361, 1.799], [-3.777, 6.541, 1.799], [-3.777, 2.18, 1.799], [-7.553, 4.361, 1.799], [-1.259, 6.541, 1.799], [-1.259, 2.18, 1.799], [-5.036, 4.361, 1.799], [-6.294, 6.541, 1.799], [-6.294, 2.18, 1.799], [-1.259, 5.088, 2.313], [-1.259, 0.727, 2.313], [-2.518, 2.907, 2.313], [-6.294, 5.088, 2.313], [-6.294, 0.727, 2.313], [-7.553, 2.907, 2.313], [-3.777, 5.088, 2.313], [-3.777, 0.727, 2.313], [-5.036, 2.907, 2.313], [-1.264, 5.085, 3.853], [-1.256, 0.727, 3.859], [-2.516, 2.907, 3.854], [-6.296, 5.093, 3.852], [-6.298, 0.73, 3.854], [-7.555, 2.904, 3.853], [-3.776, 5.089, 3.856], [-3.774, 0.73, 3.854], [-5.044, 2.912, 3.852], [-6.299, 3.637, 4.363], [-5.039, 1.459, 4.36], [-2.515, 1.456, 4.374], [-5.034, 5.82, 4.364], [-1.258, 3.632, 4.365], [-7.56, 5.818, 4.362], [-2.518, 5.814, 4.367], [-7.553, 1.452, 4.375], [-3.776, 3.63, 4.358], [-6.293, 3.642, 5.902], [-5.046, 1.457, 5.906], [-5.04, 5.815, 5.903], [-1.262, 3.628, 5.906], [-7.557, 5.814, 5.907], [-3.771, 3.629, 5.905], [-2.522, 5.818, 5.916], [-2.517, 1.468, 5.922], [-7.544, 1.45, 5.928], [-6.297, 6.543, 6.402], [-5.029, 4.364, 6.397], [-3.786, 6.552, 6.406], [-3.793, 2.177, 6.42], [-6.289, 2.194, 6.416], [-7.557, 4.358, 6.401], [-2.512, 4.356, 6.415], [-1.263, 6.531, 6.434], [-1.246, 2.183, 6.429], [-7.538, 4.349, 7.948], [-5.026, 4.383, 7.964], [-6.301, 6.536, 7.977], [-2.507, 4.342, 7.987], [-3.783, 6.536, 7.994], [-3.803, 2.18, 8.005], [-7.556, 0.004, 8.017], [-6.287, 2.186, 8.014], [-1.241, 2.18, 8.028], [-3.763, 5.092, 8.431], [-6.296, 0.728, 8.461], [-6.294, 5.084, 8.455], [-1.26, 0.721, 8.466], [-7.527, 2.917, 8.462], [-3.819, 0.722, 8.477], [-2.529, 2.868, 8.476], [-5.037, 2.954, 8.479], [-1.228, 5.057, 8.513], [-1.067, 4.937, 10.032], [-2.525, 1.034, 10.196], [-3.265, 4.018, 10.215], [-6.338, 3.671, 10.24], [-6.695, 6.522, 10.26], [-1.093, 3.097, 11.07], [-1.794, 6.236, 11.164], [-4.408, 2.166, 11.426], [-4.713, 5.541, 11.528], [-6.546, 1.669, 12.092], [-6.829, 5.057, 12.417], [-1.764, 1.149, 12.744], [-2.364, 4.374, 12.746], [-4.782, 3.799, 13.418], [-4.178, 0.56, 13.434], [-7.901, 3.126, 13.681], [-8.555, 6.37, 13.706], [-2.792, 2.568, 14.4], [-3.424, 5.846, 14.386], [-5.841, 1.887, 14.643], [-6.391, 5.166, 14.758], [-0.332, 1.417, 15.607], [-0.958, 4.674, 15.608], [-3.317, 0.747, 15.966], [-3.947, 4.024, 15.958], [-5.742, 0.205, 16.635], [-6.37, 3.462, 16.649], [-1.945, 2.752, 16.926], [-2.577, 6.034, 16.914], [-4.371, 2.211, 17.6], [-5.002, 5.478, 17.609], [-7.354, 1.538, 17.957], [-7.988, 4.828, 17.957], [-1.844, 1.071, 18.924], [-2.552, 4.334, 18.809], [-4.898, 0.392, 19.168], [-5.523, 3.655, 19.178], [-8.601, 6.371, 19.886], [-7.941, 3.129, 19.848]]}, "structure_relaxed_in_r2scan": {"lattice_angstrom": [[-1.259, 6.541, 0.0], [-7.553, 0.0, 0.0], [-2.594, 1.468, 33.546]], "species": ["Ti", "Ti", "Si", "Si", "Si", "Si", "Si", "Si", "Si", "Si", "Ti", "Ti", "Ti", "Ti", "C", "C", "C", "C", "C", "C", "C", "C", "C", "C", "C", "C", "C", "C", "C", "C", "C", "C", "C", "C", "C", "C", "C", "C", "C", "C", "C", "C", "C", "C", "C", "C", "C", "C", "C", "C", "C", "C", "C", "C", "C", "C", "C", "C", "C", "C", "C", "C", "C", "C", "C", "C", "C", "C", "C", "C", "C", "C", "C", "C", "C", "C", "C", "C", "C", "C", "C", "C", "C", "C", "C", "C", "C", "C", "C", "C", "C", "C", "C", "C", "C", "C", "C", "C", "C", "C", "C", "C", "C", "C", "C", "C", "C", "C", "C", "C", "C", "C", "C", "C", "C", "C", "C", "C", "C", "C", "C", "C", "C", "C", "C", "C", "C", "C", "C", "C", "C", "C", "C", "C", "C", "C", "C", "C", "C", "C", "C", "C", "C", "C", "C", "C", "C", "C", "C", "C", "C", "C", "C", "C", "C", "C", "C", "C", "C", "C", "C", "C", "C", "C", "C", "C", "C", "C", "C", "C", "C", "C", "C", "C", "C", "C", "C", "C", "Ti", "Ti", "Ti", "Ti", "Si", "Si", "Si", "Si", "Si", "Si", "Si", "Si", "Ti", "Ti", "Ti", "Ti", "Si", "Si", "Si", "Si", "Si", "Si", "Si", "Si", "Ti", "Ti", "Ti", "Ti", "Si", "Si", "Si", "Si", "Si", "Si", "Si", "Si", "Ti", "Ti"], "cartesian_positions_angstrom": [[-0.92, 0.912, -13.401], [-1.553, 4.212, -13.426], [-3.997, 3.641, -12.736], [-3.358, 0.298, -12.702], [-7.059, 2.97, -12.409], [-7.515, 6.264, -12.225], [-1.602, 2.492, -11.502], [-2.028, 5.798, -11.422], [-4.539, 1.762, -11.154], [-5.269, 4.964, -11.029], [-7.076, 1.462, -10.32], [-7.532, 4.365, -10.257], [-3.166, 3.909, -10.242], [-2.555, 0.506, -10.176], [-5.28, 3.053, -10.027], [-5.088, 2.942, -8.501], [-1.273, 5.056, -8.485], [-3.774, 5.127, -8.477], [-1.23, 0.735, -8.469], [-6.301, 0.729, -8.477], [-3.805, 0.738, -8.466], [-6.329, 5.086, -8.457], [-7.562, 2.917, -8.473], [-2.536, 2.907, -8.433], [-5.053, 1.46, -8.014], [-5.06, 5.822, -8.036], [-7.577, 5.82, -8.022], [-2.505, 5.818, -8.012], [-2.532, 1.464, -8.001], [-3.794, 3.654, -7.984], [-7.551, 1.466, -7.988], [-1.276, 3.624, -7.984], [-6.325, 3.649, -7.946], [-5.042, 1.462, -6.429], [-2.52, 1.453, -6.41], [-7.562, 5.813, -6.419], [-2.508, 5.82, -6.428], [-5.047, 5.811, -6.43], [-3.786, 3.645, -6.42], [-7.554, 1.456, -6.416], [-1.262, 3.628, -6.416], [-6.305, 3.639, -6.405], [-5.043, 0.0, -5.925], [-3.785, 2.186, -5.922], [-2.522, -0.002, -5.929], [-2.519, 4.365, -5.921], [-7.553, 0.004, -5.913], [-1.258, 2.179, -5.915], [-5.045, 4.365, -5.911], [-6.301, 2.184, -5.91], [-7.563, 4.364, -5.906], [-3.781, 2.182, -4.37], [-5.037, 0.001, -4.369], [-3.784, 6.54, -4.371], [-2.517, 4.362, -4.374], [-1.259, 2.18, -4.364], [-6.293, 2.178, -4.365], [-5.04, 4.365, -4.365], [-7.549, 0.002, -4.363], [-7.556, 4.361, -4.363], [-5.038, 2.91, -3.854], [-6.299, 5.091, -3.855], [-6.292, 0.727, -3.855], [-2.522, 2.91, -3.858], [-3.776, 5.085, -3.857], [-3.781, 0.729, -3.861], [-7.551, 2.908, -3.851], [-1.261, 5.089, -3.855], [-1.262, 0.723, -3.859], [-5.036, 2.907, -2.313], [-6.294, 5.088, -2.313], [-6.294, 0.727, -2.313], [-2.518, 2.907, -2.313], [-3.777, 5.088, -2.313], [-3.777, 0.727, -2.313], [-7.553, 2.907, -2.313], [-1.259, 5.088, -2.313], [-1.259, 0.727, -2.313], [-3.777, 3.634, -1.799], [-5.036, 5.814, -1.799], [-5.036, 1.454, -1.799], [-1.259, 3.634, -1.799], [-2.518, 5.814, -1.799], [-2.518, 1.454, -1.799], [-6.294, 3.634, -1.799], [-7.553, 5.814, -1.799], [-7.553, 1.454, -1.799], [-3.777, 3.634, -0.257], [-5.036, 5.814, -0.257], [-5.036, 1.454, -0.257], [-1.259, 3.634, -0.257], [-2.518, 5.814, -0.257], [-2.518, 1.454, -0.257], [-6.294, 3.634, -0.257], [-7.553, 5.814, -0.257], [-7.553, 1.454, -0.257], [-2.518, 4.361, 0.257], [-3.777, 6.541, 0.257], [-3.777, 2.18, 0.257], [-7.553, 4.361, 0.257], [-1.259, 6.541, 0.257], [-1.259, 2.18, 0.257], [-5.036, 4.361, 0.257], [-6.294, 6.541, 0.257], [-6.294, 2.18, 0.257], [-2.518, 4.361, 1.799], [-3.777, 6.541, 1.799], [-3.777, 2.18, 1.799], [-7.553, 4.361, 1.799], [-1.259, 6.541, 1.799], [-1.259, 2.18, 1.799], [-5.036, 4.361, 1.799], [-6.294, 6.541, 1.799], [-6.294, 2.18, 1.799], [-1.259, 5.088, 2.313], [-1.259, 0.727, 2.313], [-2.518, 2.907, 2.313], [-6.294, 5.088, 2.313], [-6.294, 0.727, 2.313], [-7.553, 2.907, 2.313], [-3.777, 5.088, 2.313], [-3.777, 0.727, 2.313], [-5.036, 2.907, 2.313], [-1.259, 5.09, 3.856], [-1.256, 0.73, 3.858], [-2.51, 2.909, 3.858], [-6.29, 5.088, 3.85], [-6.291, 0.728, 3.854], [-7.553, 2.903, 3.857], [-3.776, 5.087, 3.857], [-3.783, 0.729, 3.857], [-5.035, 2.908, 3.855], [-6.294, 3.635, 4.364], [-5.04, 1.455, 4.368], [-2.517, 1.452, 4.367], [-5.034, 5.818, 4.369], [-1.253, 3.637, 4.37], [-7.551, 5.816, 4.362], [-2.519, 5.819, 4.366], [-7.549, 1.449, 4.369], [-3.774, 3.632, 4.367], [-6.281, 3.634, 5.907], [-5.036, 1.453, 5.916], [-5.036, 5.815, 5.916], [-1.253, 3.63, 5.915], [-7.54, 5.809, 5.909], [-3.772, 3.628, 5.916], [-2.512, 5.814, 5.918], [-2.512, 1.459, 5.926], [-7.543, 1.447, 5.927], [-6.29, 6.541, 6.416], [-5.027, 4.367, 6.413], [-3.777, 6.546, 6.408], [-3.784, 2.175, 6.428], [-6.286, 2.183, 6.419], [-7.543, 4.353, 6.404], [-2.509, 4.356, 6.418], [-1.25, 6.527, 6.43], [-1.243, 2.183, 6.426], [-7.529, 4.348, 7.946], [-5.019, 4.374, 7.982], [-6.295, 6.534, 7.987], [-2.507, 4.346, 7.983], [-3.769, 6.534, 8.0], [-3.796, 2.178, 8.012], [-7.544, -0.003, 8.015], [-6.282, 2.18, 8.023], [-1.242, 2.173, 8.034], [-3.763, 5.094, 8.435], [-6.291, 0.725, 8.469], [-6.289, 5.08, 8.466], [-1.238, 0.718, 8.466], [-7.53, 2.914, 8.459], [-3.807, 0.723, 8.47], [-2.526, 2.871, 8.473], [-5.029, 2.942, 8.48], [-1.212, 5.056, 8.502], [-1.018, 4.945, 10.028], [-2.484, 0.961, 10.175], [-3.133, 4.091, 10.241], [-6.32, 3.637, 10.253], [-6.778, 6.54, 10.317], [-1.029, 3.04, 11.029], [-1.762, 6.24, 11.151], [-4.273, 2.204, 11.42], [-4.698, 5.51, 11.497], [-6.338, 1.738, 12.222], [-6.794, 5.032, 12.406], [-1.683, 1.163, 12.701], [-2.303, 4.362, 12.735], [-4.747, 3.79, 13.424], [-4.121, 0.549, 13.398], [-7.838, 3.119, 13.7], [-8.477, 6.381, 13.681], [-2.724, 2.559, 14.372], [-3.357, 5.835, 14.353], [-5.76, 1.873, 14.683], [-6.35, 5.165, 14.746], [-0.3, 1.397, 15.595], [-0.928, 4.675, 15.594], [-3.293, 0.736, 15.946], [-3.916, 4.007, 15.95], [-5.722, 0.184, 16.629], [-6.352, 3.447, 16.621], [-1.913, 2.745, 16.915], [-2.542, 6.024, 16.923], [-4.343, 2.193, 17.598], [-4.978, 5.464, 17.594], [-7.335, 1.532, 17.95], [-7.966, 4.795, 17.95], [-1.876, 1.056, 18.86], [-2.544, 4.305, 18.798], [-4.911, 0.37, 19.172], [-5.537, 3.636, 19.191], [-8.609, 6.352, 19.846], [-7.97, 3.089, 19.863]]}}], "notes_on_the_results": {"notes": ["the search could add or remove atoms at the chemical potentials given, as if from a reservoir, and the interface energy includes what that gained; had the two crystals been their only source, with pure elements left over, the same cells would give 3.75 J/m², or less if those elements reacted in turn"]}, "run_times": ["structure search with the learned potential PET-MAD, 4 runs (206 to 217 atoms): 1,416 to 1,534 s each on 16 vCPUs (AMD EPYC).", "r²SCAN relaxation in our DFT code, 3 runs (215 to 217 atoms): 204 to 967 s each on 16 vCPUs (AMD EPYC, Intel Xeon).", "r²SCAN single point in our DFT code (215 atoms): 627 s on 16 vCPUs (AMD EPYC).", "r²SCAN single point in our DFT code, 2 runs (216 to 217 atoms): 98 to 198 s each on 16 vCPUs (AMD EPYC)."]}